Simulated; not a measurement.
{"formula": "ZrMn6Ge6", "space_group": "P6/mmm", "property": "dilute substitutional solute", "of": {"solute": "Sb"}, "method": {"name": "r²SCAN supercell, relaxed in a fixed cell and corrected for its strain", "program": "dft", "known_error": "In pure non-magnetic metals, plain r²SCAN missed 22 measured heats of solution by 0.13 eV on average and up to 0.5, 32 changes of volume by 0.6 Å³ and up to 3.8, with transition metals' the worst, and 18 bindings with a vacancy by 0.07 eV and up to 0.2, and all three heats at saturation were 0.3 to 0.7 eV too high; no compound was checked; no magnet was checked in this functional."}, "notes": ["One atom of Sb took the place of one of Ge or Zr or Mn in an antiferromagnetic supercell of 104 atoms that repeats every 10.2 Å, and the atoms were relaxed in the fixed cell. Each of five unlike sites was calculated.", "An element's sites are numbered in the order in which the structure lists them.", "The remaining notes are on the crystal's structure and ground state.", "r²SCAN can give a metal moments that are too large, or that the real one lacks, and can choose the wrong order."], "structure": {"cell": {"a": 5.104, "c": 8.147}, "sites": [["Zr", "1a", 0, 0, 0], ["Mn", "6i", 0.5, 0, 0.2499], ["Ge", "2c", "1/3", "2/3", 0], ["Ge", "2d", "1/3", "2/3", 0.5], ["Ge", "2e", 0, 0, 0.3393]], "relaxed_in": "r²SCAN", "starting_structure": "a measured one from the Crystallography Open Database"}, "values": {"replaces": "Ge", "site": ["Ge", "2e", 0, 0, 0.3393], "heat_of_solution_from_its_element_eV": 0.3, "chemical_potential_of_the_replaced_atom_for_that_heat_from_its_element_eV": 0.0, "heat_of_solution_at_saturation_eV": 0.46, "change_of_volume_Å3_per_solute_atom": 7.0, "solute_moment_μB": 0.1}, "ground_state": {"method": "r²SCAN", "program": "dft", "energy_above_hull_meV_per_atom": 4, "magnetic_order": "antiferromagnetic"}, "notes_on_the_results": {"notes": ["Its heat of solution on Ge3 is 0.30 eV, counted from rhombohedral Sb (space group R-3m). That is for the growth of the host that favours the solute most, with a chemical potential, counted from the element at 0 K, of 0.00 eV for Ge, in equilibrium with elemental Ge. The heat would be 0.71 eV on Ge2, 1.02 eV on Ge1, 2.33 eV on Zr and 3.38 eV on Mn, in the growth that favours each. At saturation the heat on Ge3 is 0.46 eV, with chemical potentials, counted from the elements at 0 K, of −0.16 eV for Sb and 0.00 eV for Ge, in equilibrium with elemental Ge, solid Mn₅Ge₃ from the Materials Project and solid MnSb from the Materials Project. The higher the heat at saturation, the less dissolves.", "With the Sb on Ge3, relaxing moves the nearest atoms: 1 Ge by 0.12 Å outwards; 6 Mn by 0.04 Å outwards; 1 Zr by 0.09 Å outwards. The Sb stays on the site, and as nearest neighbours has 6 Mn at 2.70 Å, 1 Ge at 2.72 Å and 1 Zr at 2.87 Å. By the cell's stress and the host's bulk modulus, each atom of Sb would swell the crystal by 7.0 Å³, or 50% of a mean atom's volume. The Sb has a moment of 0.12 μB. A real solute's may fluctuate or be screened, which this calculation can't show, and its size and heat depend on it.", "On Ge2 the Sb would change the volume by +8.2 Å³, has next to no moment, and has 6 Mn at 2.58 Å and 3 Ge at 3.00 Å. On Ge1 it would change the volume by +9.0 Å³, has next to no moment, and has 6 Mn at 2.58 Å, 3 Ge at 2.98 Å and 3 Zr at 3.00 Å. On Zr it would change the volume by +9.4 Å³, has next to no moment, and has 8 Ge at 2.82 to 3.04 Å and 12 Mn at 3.27 Å. On Mn it would change the volume by +18.8 Å³, has next to no moment, and has 4 Mn at 2.57 Å and 6 Ge at 2.70 to 2.86 Å.", "No site between the atoms was calculated. Each cell was relaxed again after the Sb had been pushed 0.3 Å off its place, so that no symmetry could hold it. That gained no more than 0.02 eV. A lower form may still have been missed. Zero-point motion and the entropy of vibrations are left out."]}, "run_times": {"this_property": ["Choice of a supercell: 2 s on 16 vCPUs (AMD EPYC).", "r²SCAN single point, 8 runs (spin-polarised): from 44 s (26 atoms, 576 k-points) to 13 min (104 atoms, 144 k-points) on 16 vCPUs (AMD EPYC), summing to 49 min.", "r²SCAN relaxation in a fixed cell, 15 runs (104 atoms, 18 k-points, spin-polarised): from 2.5 min to 10 min (both of those: 5 steps) on 16 vCPUs, summing to 81 min.", "Together these used 35 vCPU-hours.", "Its runs, timed or not, include those on the perfect crystal, but not any shared ones behind its elements' energies and its competing phases."]}}